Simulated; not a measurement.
{"formula": "LiCaAlF6", "space_group": "P-31c", "property": "dielectric response", "method": {"name": "r²SCAN perturbation theory, at 0 K", "program": "dft", "known_error": "In our tests against measurements, in r²SCAN, electronic permittivities of main-group and closed-shell compounds were typically 4% too high (65 crystals), and static ones under 20 were 4% off (85, mostly measured at room temperature)."}, "notes": ["The indices and the reflectance, at normal incidence, hold well below the gap and above the vibrations, and the polarisability is by Clausius and Mossotti's relation. A single permittivity is a mean over directions, and the single index and the reflectance follow from the mean electronic permittivity. The principal indices are listed lowest first, and the birefringence is their spread.", "Tensors have x along a and y in the plane of a and b, and a Born tensor is that of the atom at its site's listed position, with a row for each direction of the field.", "The listed frequencies are harmonic, at Γ and transverse, with each degenerate set given once. Stability away from Γ wasn't calculated.", "The remaining notes are on the crystal's structure and ground state.", "The gap of a halide in r²SCAN is typically 25 to 35% too narrow, by our tests."], "structure": {"cell": {"a": 4.987, "c": 9.653}, "sites": [["Li", "2c", "1/3", "2/3", 0.25], ["Ca", "2b", 0, 0, 0], ["Al", "2d", "2/3", "1/3", 0.25], ["F", "12i", 0.0284, 0.3755, 0.6434]], "relaxed_in": "r²SCAN", "starting_structure": "a measured one from the Crystallography Open Database"}, "values": {"static_permittivity": 6.17, "electronic_permittivity": 1.99, "ionic_permittivity": 4.18, "refractive_index": 1.41, "principal_refractive_indices": [1.409, 1.409, 1.411], "birefringence": 0.002, "reflectance_below_the_gap": 0.029, "electronic_polarisability_Å3_per_formula_unit": 6.15, "static_permittivity_tensor": [[6.05, 0, 0], [0, 6.05, 0], [0, 0, 6.4]], "electronic_permittivity_tensor": [[1.99, 0, 0], [0, 1.99, 0], [0, 0, 1.99]], "born_charges_e": [{"site": "Li", "mean": 1.05, "tensor": [[1.11, 0, 0], [0, 1.11, 0], [0, 0, 0.95]]}, {"site": "Ca", "mean": 2.36, "tensor": [[2.3, -0.05, 0], [0.05, 2.3, 0], [0, 0, 2.48]]}, {"site": "Al", "mean": 2.83, "tensor": [[2.86, 0, 0], [0, 2.86, 0], [0, 0, 2.79]]}, {"site": "F", "mean": -1.04, "tensor": [[-0.94, -0.04, 0.03], [-0.05, -1.15, -0.31], [0.02, -0.3, -1.04]]}], "infrared_active_frequencies_cm-1": [125, 131, 188, 195, 272, 280, 297, 321, 380, 407, 416, 448, 580, 589], "permittivity_that_each_adds": [0.33, 0.65, 0.25, 0.45, 0.48, 0.01, 0.56, 0.13, 0.35, 0.01, 0.38, 0.0, 0.33, 0.25], "other_optical_frequencies_cm-1": [102, 130, 165, 237, 242, 247, 274, 278, 285, 329, 371, 377, 399, 410, 421, 441, 562, 575, 586, 711], "highest_polar_longitudinal_frequency_cm-1": 716}, "measured": ["Measured: refractive index 1.39 (trigonal, single crystal, average index)."], "ground_state": {"method": "r²SCAN", "program": "dft", "energy_above_hull_meV_per_atom": 0, "magnetic_order": "none"}, "notes_on_the_results": {"notes": ["Of the 4.18 that the ions add to the mean permittivity, 0.65 comes from the vibration at 131 cm⁻¹ (kinetic energy 75% F and 24% Ca), 0.56 from that at 297 cm⁻¹ (50% F, 36% Ca and 13% Li) and 0.48 from that at 272 cm⁻¹ (59% F and 39% Ca). The lowest vibration that adds 0.1 or more is at 125 cm⁻¹ (87% F and 13% Ca), and adds 0.33. The polar vibrations' mean frequency, weighted by what each adds and taken over inverse squares, is 206 cm⁻¹.", "The lowest optical vibration's kinetic energy is 82% F and 15% Al, and the highest one's 53% Al and 37% F.", "The structure's symmetry forbids piezoelectricity."]}, "run_times": {"this_property": ["r²SCAN DFPT Γ-point phonons, permittivity and Born charges with their ground state (18 atoms, 48 k-points, further k-points of its own for the field's response): 36 s on 16 vCPUs (AMD EPYC)."]}}